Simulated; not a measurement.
{"material": "amorphous Sn₇₆Mg₁₈Ga₆ oxide", "family": "amorphous oxide semiconductors", "design": {"base": "Sn", "second": "Mg", "second_percent": 18, "third": "Ga", "third_percent": 6, "fourth": null, "fourth_percent": 0}, "nominal_atomic_percent": {"Ga": 2.15, "Mg": 6.45, "O": 64.16, "Sn": 27.24}, "method": "One cell of this glass, which learned potentials quenched from the melt and DFT then relaxed. One cell's values scatter about the glass's. Springs kept the hot anions from pairing. So fast a quench leaves more disorder than a real glass has, and the composition may really crystallise or unmix. VASP then calculated the cells in r²SCAN+rVV10 at one k-point, without spin. A cell counts as relaxed if no force is over 0.15 eV/Å. A learned potential proposes how the ions follow a strain or a field, and directions in which it slides are pinned. That can leave one cell's modulus a fifth too high. The moduli are Voigt's averages, an upper bound. Neighbours are counted within 1.32 times the cation's usual distance to its three nearest anions, and their means are over the cations. The mean bond length averages each kind of bond's median. The formation energy is from the elements' crystals and molecules, whose runs had their own cutoff and k-meshes, with no correction. The electrons' responses are plain r²SCAN's. ε∞ is from our DFT code, by perturbation theory on a 3×3×3 mesh, with the cells as VASP had relaxed them. The ions' part of κ is VASP's, with Born charges from a finite field at one k-point. The spectrum is VASP's, of independent electrons on a 3×3×3 mesh, with the empty bands raised by HSE06's shift. Tauc's line is fitted where α is 30,000 to 200,000 per cm, and no gap is given where it ends well below the cells' lowest transitions. The index is at 633 nm, from our DFT code's ε∞, with that spectrum's dispersion.", "check_against_measurements": {"summary": "Against measurements on dense films and bulk glasses of oxides and oxynitrides, this method's mean error, and its root-mean-square error in a change, were: density 1% low and 5% (45 cases); Young's modulus 18% low and 21% (29 cases); index 1% high and 3% (34 cases); dielectric constant κ 3% low and 37% (76 cases); Tauc gap 13% low and 23% (31 cases, and 1 with no value). Over amorphous materials of all sorts, they were 1% high and 2% for 50 bond lengths, and 1% high and 13% for 53 coordination numbers. No formation energy or thermal conductivity was compared. Those cases had ε∞ from VASP's finite field at one k-point, so the index and κ with our DFT code's ε∞ haven't been compared with measurements.", "properties": {"density": {"bar": "met", "least_change_taken_as_resolved": "12%"}, "Young's modulus": {"bar": "missed, with an error in a change of 21% (23% among films), against a bar of 11% and 64% for predicting no change", "least_change_taken_as_resolved": "26%"}, "refractive index": {"bar": "missed, with an error in a change of 4.1% among films, against a bar of 3.5% and 19% for predicting no change", "least_change_taken_as_resolved": "7%"}, "dielectric constant κ": {"bar": "missed, with an error in a change of 37% (45% among films), against a bar of 15% and 90% for predicting no change", "least_change_taken_as_resolved": "57%"}, "mean bond length": {"bar": "missed, with an error in a change of 2.7% among films, against a bar of 2% and 22% for predicting no change", "least_change_taken_as_resolved": "4%"}, "mean coordination number": {"bar": "missed, with an error in a change of 13% (15% among films), against a bar of 10% and 69% for predicting no change", "least_change_taken_as_resolved": "17%"}}}, "atoms_in_the_cell": {"Ga": 2, "Mg": 7, "O": 64, "Sn": 27}, "density_g_per_cm3": 6.115, "youngs_modulus_gpa": 152.561, "mean_coordination": 5.778, "mean_bond_length_angstrom": 2.063, "formation_energy_ev_per_atom": -1.945, "static_dielectric_constant": 13.186, "refractive_index": 2.054, "bulk_modulus_gpa": 128.83, "shear_modulus_gpa": 58.559, "electronic_dielectric_constant": 4.046, "hse06_gap_between_levels_at_gamma_ev": 2.46, "failures": [], "structure_from_the_learned_potential": {"cubic_cell_side_angstrom": 10.741, "positions_angstrom": {"Ga": [[0.489, 1.673, 4.184], [8.15, 3.162, 0.03]], "Mg": [[7.196, 7.956, 0.482], [0.568, 10.143, 6.158], [10.705, 6.723, 3.812], [4.335, 10.114, 5.94], [8.159, 9.27, 3.125], [4.981, 3.681, 1.539], [4.936, 7.558, 3.19]], "O": [[2.575, 9.522, 6.449], [6.07, 6.874, 9.955], [2.678, 3.236, 7.988], [4.678, 7.977, 6.912], [4.215, 1.014, 4.946], [4.06, 8.019, 1.334], [7.312, 0.401, 3.766], [1.242, 2.354, 2.538], [6.274, 10.302, 6.632], [1.01, 10.206, 1.6], [8.66, 5.396, 8.893], [3.66, 0.19, 2.057], [0.932, 4.925, 3.707], [8.007, 9.004, 5.033], [5.783, 0.855, 10.069], [0.833, 8.148, 5.164], [1.228, 0.282, 7.906], [6.605, 4.31, 0.416], [4.018, 0.651, 7.645], [3.461, 5.686, 10.155], [4.465, 9.057, 9.347], [7.949, 1.121, 7.697], [6.915, 4.299, 3.942], [0.907, 7.342, 0.137], [4.06, 3.986, 5.115], [6.096, 10.038, 1.507], [7.495, 4.761, 6.782], [10.124, 8.472, 2.879], [7.883, 2.231, 5.482], [1.969, 5.535, 6.156], [0.89, 4.845, 8.937], [1.604, 2.627, 5.576], [6.201, 6.505, 4.939], [5.145, 9.255, 4.281], [9.937, 4.467, 6.442], [1.066, 2.116, 10.374], [5.191, 5.391, 7.858], [3.566, 6.979, 4.634], [7.797, 2.0, 1.443], [2.48, 7.694, 8.307], [10.373, 2.487, 7.845], [3.864, 5.346, 2.385], [5.61, 2.302, 2.845], [6.989, 7.502, 2.484], [9.533, 9.925, 7.182], [9.102, 6.568, 4.975], [9.692, 4.173, 0.32], [10.035, 0.52, 5.037], [5.438, 2.757, 6.931], [1.636, 0.12, 4.334], [9.068, 7.496, 10.618], [8.968, 1.453, 10.138], [8.675, 9.82, 1.347], [1.75, 7.369, 2.748], [9.467, 5.681, 2.487], [2.765, 10.657, 10.354], [9.662, 2.816, 3.411], [7.314, 3.178, 8.962], [10.274, 7.238, 8.14], [3.474, 2.793, 0.523], [7.418, 9.44, 9.729], [7.627, 7.603, 7.467], [10.402, 9.786, 9.786], [1.396, 4.845, 0.88]], "Sn": [[7.819, 6.031, 3.551], [6.42, 8.283, 5.957], [4.399, 7.071, 8.807], [2.326, 3.848, 10.0], [2.615, 6.554, 1.109], [3.534, 2.273, 6.311], [9.017, 6.205, 6.916], [10.617, 0.99, 9.154], [8.225, 0.15, 5.833], [5.257, 0.39, 3.337], [1.24, 9.215, 3.397], [8.958, 8.756, 8.666], [7.637, 2.423, 3.441], [0.996, 3.952, 7.064], [2.762, 9.891, 8.466], [5.772, 4.646, 5.882], [6.674, 5.091, 9.275], [10.306, 5.954, 10.002], [7.533, 0.293, 0.28], [2.471, 7.518, 6.248], [4.407, 9.834, 0.461], [2.8, 5.218, 4.143], [8.53, 3.044, 7.235], [2.149, 1.229, 1.131], [5.985, 1.105, 8.1], [10.378, 8.848, 0.85], [10.689, 4.037, 2.148]]}}, "structure_relaxed_by_dft": {"cubic_cell_side_angstrom": 10.722, "positions_angstrom": {"Ga": [[0.486, 1.67, 4.171], [8.147, 3.159, 0.026]], "Mg": [[7.181, 7.941, 0.481], [0.571, 10.135, 6.14], [10.68, 6.708, 3.803], [4.317, 10.084, 5.934], [8.155, 9.261, 3.123], [4.984, 3.691, 1.557], [4.92, 7.54, 3.176]], "O": [[2.558, 9.494, 6.441], [6.068, 6.873, 9.924], [2.681, 3.226, 7.978], [4.662, 7.956, 6.902], [4.208, 1.004, 4.943], [4.053, 8.017, 1.315], [7.301, 0.395, 3.765], [1.258, 2.354, 2.534], [6.255, 10.276, 6.627], [1.009, 10.2, 1.607], [8.642, 5.378, 8.869], [3.657, 0.183, 2.054], [0.924, 4.91, 3.708], [7.992, 8.986, 5.028], [5.756, 0.84, 10.057], [0.817, 8.12, 5.16], [1.231, 0.299, 7.879], [6.593, 4.314, 0.428], [4.001, 0.642, 7.636], [3.469, 5.67, 10.129], [4.462, 9.045, 9.322], [7.929, 1.119, 7.686], [6.891, 4.289, 3.916], [0.909, 7.322, 0.141], [4.04, 3.974, 5.103], [6.097, 10.018, 1.512], [7.478, 4.754, 6.753], [10.109, 8.457, 2.874], [7.876, 2.231, 5.471], [1.962, 5.518, 6.153], [0.893, 4.84, 8.923], [1.589, 2.611, 5.572], [6.182, 6.487, 4.925], [5.127, 9.23, 4.276], [9.919, 4.463, 6.42], [1.066, 2.116, 10.357], [5.171, 5.377, 7.84], [3.559, 6.97, 4.64], [7.771, 2.003, 1.443], [2.462, 7.677, 8.31], [10.345, 2.487, 7.833], [3.878, 5.356, 2.387], [5.593, 2.295, 2.853], [6.975, 7.497, 2.474], [9.526, 9.921, 7.173], [9.074, 6.557, 4.956], [9.689, 4.172, 0.313], [10.007, 0.5, 5.0], [5.427, 2.748, 6.919], [1.644, 0.114, 4.339], [9.053, 7.486, 10.598], [8.954, 1.451, 10.12], [8.674, 9.815, 1.348], [1.756, 7.347, 2.749], [9.453, 5.669, 2.475], [2.75, 10.634, 10.337], [9.645, 2.803, 3.39], [7.289, 3.171, 8.947], [10.262, 7.222, 8.115], [3.484, 2.786, 0.528], [7.408, 9.435, 9.707], [7.61, 7.589, 7.454], [10.402, 9.766, 9.763], [1.418, 4.83, 0.891]], "Sn": [[7.799, 6.017, 3.528], [6.401, 8.264, 5.941], [4.39, 7.062, 8.789], [2.332, 3.84, 9.984], [2.62, 6.544, 1.1], [3.519, 2.261, 6.303], [8.996, 6.195, 6.893], [10.601, 0.99, 9.136], [8.206, 0.147, 5.824], [5.248, 0.383, 3.333], [1.244, 9.193, 3.396], [8.946, 8.742, 8.646], [7.621, 2.417, 3.437], [0.99, 3.942, 7.056], [2.747, 9.872, 8.453], [5.747, 4.644, 5.871], [6.655, 5.082, 9.266], [10.288, 5.948, 9.975], [7.523, 0.298, 0.287], [2.449, 7.494, 6.25], [4.415, 9.834, 0.446], [2.792, 5.217, 4.132], [8.508, 3.044, 7.22], [2.154, 1.227, 1.13], [5.967, 1.095, 8.087], [10.369, 8.837, 0.847], [10.679, 4.029, 2.142]]}}, "run_times": ["r²SCAN response to a field in our DFT code, 4 runs (98 to 100 atoms): 26 to 30 s each on one H100."]}